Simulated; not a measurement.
{"formula": "GaAs", "space_group": "F-43m", "property": "point defect", "of": {"defect": "Sb on Ga's site"}, "method": {"name": "r²SCAN supercell at one k-point, searched from several starting structures in PBEsol, corrected for its size, and set against HSE06's band edges, with the energies of the states that are stable or nearly so from a larger supercell of 128 atoms", "program": "VASP 6.6.1, with our DFT code for the band edges and the permittivity, and pydefect 0.10.1 for the correction", "known_error": "This sort of defect wasn't checked systematically, but donors' levels deeper than 0.1 eV were 0.4 eV from measured ones on average, and anion vacancies' 0.6 eV; formation energies were 0.5 eV off for Schottky and Frenkel pairs, nearly all in halides, and a like calculation of neutral oxygen vacancies was 0.8 eV off; those tests had no larger supercell."}, "notes": ["Only the nearest neighbours are listed, so longer bonds may be left out."], "caution": "Some of these results are doubtful; see the notes after them.", "values": {"host_band_gap_eV": 1.35, "stable_charges": [2, 1, 0], "transition_levels": [{"charges": "+2/+1", "above_valence_band_eV": 0.62, "below_conduction_band_eV": 0.73}, {"charges": "+1/0", "above_valence_band_eV": 1.04, "below_conduction_band_eV": 0.31}], "formation_energy_with_fermi_level_at_valence_band_top_eV": {"+2": 0.31, "+1": 0.93, "0": 1.97, "-1": 3.74, "-2": 5.58}, "formation_energy_with_fermi_level_in_mid_gap_eV": 1.61, "growth_for_these_energies": {"favours_the_defect": "most", "chemical_potentials_from_elements_at_0_K_eV": {"Sb": 0.0, "Ga": -0.91}, "in_equilibrium_with": ["solid SbAs from the Materials Project"]}, "unpaired_electrons": {"+2": 0, "+1": 1, "0": 0}, "capture_of_a_carrier": {"charge_before": 2, "captures": "electron", "zero_phonon_line_eV": 0.73, "relaxation_energy_eV": 0.22, "mean_phonon_energy_meV": 24, "huang_rhys_factor": 9.3, "classical_barrier_to_nonradiative_capture_eV": 0.3, "emission_peak_if_radiative_eV": 0.51, "emission_width_at_300_K_eV": 0.26}}, "structure": {"cell": {"a": 5.666}, "sites": [["Ga", "4a", 0, 0, 0], ["As", "4c", 0.25, 0.25, 0.25]], "relaxed_in": "r²SCAN", "starting_structure": "a measured one from the Crystallography Open Database"}, "ground_state": {"method": "r²SCAN", "program": "our DFT code", "energy_above_hull_meV_per_atom": 0, "magnetic_order": "none"}, "notes_on_the_results": {"notes": ["Charges from +2 to −4 were calculated, in a supercell of 54 atoms whose images lie 12.0 Å apart. There, at one mean-value k-point, away from Γ, VASP relaxed 25 defect structures with PBEsol, and then, with r²SCAN, the best at each charge that the defect held. A relaxation stops, often at its first step in the second functional, once it is predicted to gain under 4 meV more in the first or 8 meV in the second, and that gain is counted. One that runs out of steps may have up to 50 meV left. The size correction (after Kumagai and Oba) uses a static permittivity of 13.6.", "Aligned by the mean electrostatic potential, HSE06's valence-band top lies 0.16 eV below r²SCAN's, and its conduction-band bottom 0.25 eV above r²SCAN's, whose gap is 0.94 eV with the supercell's settings. Unless it is said below, a deep level stays put while those edges move, so its depth changes by that edge's shift.", "With r²SCAN, VASP also relaxed the states that are stable or nearly so in a larger supercell, of 128 atoms whose images lie 16.0 Å apart, and corrected them likewise. That changed their energies by 0.00 eV at +2, −0.02 eV at +1 and −0.06 eV at 0. The results include those changes, while the structures, the relaxation that follows a capture and any other state's energy are the first cell's. Counting from the valence-band top, the first cell alone gave (+2/+1) at 0.64 eV; (+1/0) at 1.08 eV.", "No negative state was found to be stable in the gap (though the crossing (0/−1) lies only 0.41 eV inside the conduction band).", "At a charge of +2, it has 4 As at 2.62 Å, where Ga had 4 As at 2.45 Å. At a charge of +1, with one unpaired electron and 65% of the atoms' spin on two As and one Sb, it has 4 As at 2.66 Å, where Ga had 4 As at 2.45 Å. At a charge of 0, it has 4 As at 2.67 to 2.72 Å, where Ga had 4 As at 2.45 Å, and lies 0.4 Å off the site.", "At a charge of +2 the defect can capture an electron from the conduction-band bottom, which frees 0.73 eV. The atoms then move, by 3.1 amu^½ Å in mass-weighted distance, and give 0.22 eV to phonons, so the emission peaks at 0.51 eV. By the forces that set off that motion, the phonons' mean energy is 24 meV, and so the Huang–Rhys factor is 9.3. That makes the band 0.17 eV wide at half its height in the cold, and 0.26 eV at 300 K. The two states' parabolas cross 0.30 eV up, which is the classical barrier to capture without light. Any error in HSE06's gap passes into these energies. Stiff modes rule the phonons' mean energy, so the Huang–Rhys factor is a lower bound. In our tests in GaN, this method's emission peaks were 0.15 to 0.9 eV too low.", "These further numbers aren't settled. At a charge of +1 the search for a trapped electron found one that is bound by 0.67 eV, but only 21% of it lies on its leading atom. The distortion that traps the electron costs 0.26 eV, so that its light would peak at 0.42 eV.", "With the Fermi level at the valence-band top, the formation energy is 7.56 eV at a charge of −3 and 9.59 eV at −4. By these runs those charges are never stable, and in a larger cell the defect may not keep them.", "The functionals r²SCAN, HSE06 and DD-RSH-CAM agree that this defect can turn positive (a donor level), and that it is stable at a charge of +2, +1 and 0. A level counts here however deep it is, and needn't dope the crystal. Of the levels that can be compared, (+2/+1) differs most: r²SCAN, HSE06 and DD-RSH-CAM put it 46%, 61% and 58% of the way up their gaps, and differ by 15% of the gap. These results aren't independent: each hybrid starts from r²SCAN's structures and spins and tries no other charge, and r²SCAN takes HSE06's band edges.", "Across a series of dopants on Ga's site in this crystal, r²SCAN, HSE06 and DD-RSH-CAM mostly agree on the trend of the levels that all three give as values. Among 19 dopants, 142 pairs of those levels have the same charges and lie at least 5% of the gap apart in some functional, and all three put 128 of these pairs in the same order. That leaves out any level that one of them doesn't settle, on which they may agree less. On whether a dopant can turn positive, negative, both or neither anywhere in the gap, they agree for 26 of the 29 whose stable charges all three give.", "The remaining notes are on the crystal's structure and ground state.", "At its size, the gap in r²SCAN is typically 20 to 40% too narrow, by our tests, and can be under half the real one."]}, "run_times": {"this_property": ["Our DFT code, r²SCAN single point (2 atoms, 6×6×6 k-mesh): 3 s on 4 vCPUs (AMD EPYC).", "Our DFT code, HSE06 single point with band energies (2 atoms, 7×7×7 k-mesh, bands at 1 k-point): 8 s on 16 vCPUs (AMD EPYC).", "Our DFT code, r²SCAN single point with band energies (2 atoms, 7×7×7 k-mesh, bands at 4 k-points): 4 s on 4 vCPUs (AMD EPYC).", "Our DFT code, r²SCAN DFPT Γ-point phonons, permittivity and Born charges with their ground state (2 atoms, 8×8×8 k-mesh, further k-points of its own for the field's response): 16 s on 4 vCPUs (Intel Xeon).", "pydefect, finite-size charge corrections, 37 runs: 1 to 3 s each on 4 vCPUs (AMD EPYC), summing to 77 s.", "Its runs, timed or not, include those on the perfect crystal, and any on an element, but not those behind its hull of competing phases."]}}